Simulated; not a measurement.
{"formula": "GdPS4", "space_group": "I4_1/acd", "property": "orbital make-up of the electronic states", "method": {"name": "r²SCAN, with Löwdin's projections of the states", "program": "our DFT code", "known_error": "In our tests on 61 crystals, our DFT code and VASP agreed within 0.05 eV on a centre and 1 point on a share nine times in ten, but another choice of orbitals often changes a share by 10 to 60% of itself, and typically moves a centre by 0.1 eV, or by 0.3 for an early metal's d and 0.7 for a metal's p."}, "notes": ["Our DFT code projects the states on free atoms' orbitals, made orthogonal by Löwdin's method, and our own script averages over energy, so counts and shares are approximate.", "A shell's centre is the mean energy of the middle 80% of its filled states, over all its element's atoms, and its marks are the means around their 10% and 90% points. Its count includes its share of the bonds, so a formally empty shell has one too.", "r²SCAN puts Gd's filled 4f states about 3 eV too high, and its empty ones too low.", "Energies are from the valence-band top, and states are counted down to −12 eV, or −17 for Gd 5d, P 3p and S 3p. A shell may have gaps between its marks, so its centre is a mean and needn't be a level. Weight in a distant band can pull a mark far out, and the centre too.", "The shares of the highest filled and the lowest empty state are means over any states that are degenerate with them. Those within 0.3 eV can differ, since a flatter band nearby can outweigh that state.", "The rest of the states lies in shells that aren't named, such as most elements' outer s, or in no orbital, as between the atoms. Most metals' empty p shells aren't projected on, so their neighbours' counts and shares take in part of that weight.", "The d shell of Gd is wide enough to take in part of the neighbours' states, so its weight in the filled states can be too high.", "These states are calculated without spin–orbit coupling, which would split Gd 4f.", "The remaining notes are on the crystal's structure and ground state.", "The gap in r²SCAN is typically 20 to 30% too narrow, by our tests.", "r²SCAN can choose the wrong magnetic order, or give one to a crystal that really has none."], "caution": "The crystal's structure or ground state is in some doubt; see the notes after the results.", "values": {"filled_shells": {"Gd 5d": {"electrons_per_atom": 1.7, "centre_eV": null, "lower_mark_eV": null, "upper_mark_eV": -0.7}, "Gd 4f": {"electrons_per_atom": 7.1, "centre_eV": -4.56, "lower_mark_eV": -4.7, "upper_mark_eV": -4.4}, "P 3p": {"electrons_per_atom": 2.8, "centre_eV": null, "lower_mark_eV": null, "upper_mark_eV": -3.9}, "S 3p": {"electrons_per_atom": 4.6, "centre_eV": -2.22, "lower_mark_eV": -5.6, "upper_mark_eV": -0.4}}, "shares_within_0.3_eV_of_the_valence_band_top_percent": {"S 3p": 92, "Gd 5d": 3, "Gd 4f": 1, "the rest": 2}, "shares_within_0.3_eV_of_the_conduction_band_bottom_percent": {"Gd 4f": 94, "Gd 5d": 2, "S 3p": 2, "the rest": 2}, "shares_of_the_highest_filled_state_percent": {"S 3p": 94, "Gd 4f": 2, "Gd 5d": 2, "the rest": 1}, "shares_of_the_lowest_empty_state_percent": {"Gd 4f": 74, "Gd 5d": 12, "S 3p": 5, "the rest": 8}}, "structure": {"origin_choice": 2, "cell": {"a": 10.809, "c": 19.174}, "sites": [["Gd", "8a", 0, 0.25, 0.375], ["Gd", "8b", 0, 0.25, 0.125], ["P", "16e", 0.0375, 0, 0.25], ["S", "32g", 0.0664, 0.0035, 0.8385], ["S", "32g", 0.0896, 0.1133, 0.0029]], "relaxed_in": "r²SCAN", "starting_structure": "a measured one from the Crystallography Open Database"}, "ground_state": {"method": "r²SCAN", "program": "our DFT code", "energy_above_hull_meV_per_atom": 0, "magnetic_order": "antiferromagnetic", "kind_of_order_is_decided_in_this_method": false}, "notes_on_the_results": {"notes": ["Part of Gd 5d lies far down, among the s bands, which pull its lower mark down to −11.8 eV, and can pull its centre too, which comes out at −3.25 eV, so neither is given as a value.", "Part of P 3p lies far down, among the s bands, which pull its lower mark down to −12.8 eV, and can pull its centre too, which comes out at −7.54 eV, so neither is given as a value.", "The remaining notes are on the crystal's structure and ground state.", "Learned potentials relaxed some other structures of this formula and put them higher, and DFT didn't calculate them, so one may still be lower.", "The magnetic order is undecided, since the lowest states are too close to rank with confidence.", "The gap depends on the order: in r²SCAN and on the same k-points, another state, with a net moment of 1.8 μB per formula unit, has a gap that is 0.06 eV narrower."]}, "run_times": {"this_property": ["Our DFT code, r²SCAN single point with density of states (48 atoms, 3×3×3 k-mesh, 6×6×6 k-mesh for the density of states, spin-polarised): 8.5 min on 16 vCPUs (AMD EPYC)."]}}